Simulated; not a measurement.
{"formula": "Cd4SeS3", "space_group": "R3m", "property": "point defect", "of": {"defect": "N on S's site", "site": ["S", "3a", 0, 0, 0.0617]}, "method": {"name": "HSE06 supercell at one k-point, with the atoms held where r²SCAN+rVV10 left them after a search in PBEsol, and corrected for its size", "program": "VASP 6.6.1, with our DFT code for the band gap and the permittivities, and pydefect 0.10.1 for the correction", "known_error": "Only two deep acceptors' levels were checked, which were 0.06 and 0.13 eV deeper than measured; it binds localised holes less deeply than our study in r²SCAN, by up to 2 eV in the widest gaps."}, "notes": ["VASP then ran HSE06 on six of the defect's structures and on the perfect cell, with the atoms held. Those are the states that were stable in r²SCAN or might become so, and the hybrid hasn't tested any other charge. The valence-band top is the perfect cell's highest level, moved by r²SCAN's step from its k-point to the true top, and the gap of 1.7 eV is HSE06's by our DFT code.", "Only the nearest neighbours are listed, so longer bonds may be left out.", "The remaining notes are on the crystal's structure and ground state.", "The gap in r²SCAN+rVV10 is typically 20 to 30% too narrow, by our tests."], "caution": "Some of these results are doubtful; see the notes after them.", "values": {"host_band_gap_eV": 1.71, "stable_charges": null, "transition_levels": [{"charges": "+2/-1", "above_valence_band_eV": null, "below_conduction_band_eV": null}]}, "structure": {"cell": {"a": 4.179, "c": 40.993}, "sites": [["Cd", "3a", 0, 0, 0], ["Cd", "3a", 0, 0, 0.2447], ["Cd", "3a", 0, 0, 0.4964], ["Cd", "3a", 0, 0, 0.7481], ["Se", "3a", 0, 0, 0.3091], ["S", "3a", 0, 0, 0.0617], ["S", "3a", 0, 0, 0.5582], ["S", "3a", 0, 0, 0.8099]], "relaxed_in": "r²SCAN+rVV10", "starting_structure": "a calculated one from the Alexandria database"}, "ground_state": {"method": "r²SCAN+rVV10", "program": "our DFT code", "energy_above_hull_meV_per_atom": 7, "magnetic_order": "none"}, "notes_on_the_results": {"notes": ["Charges from +3 to −1 were calculated, in a supercell of 56 atoms whose images lie 11.1 Å apart. There, at one mean-value k-point, away from Γ, VASP relaxed 19 defect structures with PBEsol, and then, with r²SCAN+rVV10, the best at each charge that the defect held. A relaxation stops, often at its first step in the second functional, once it is predicted to gain under 4 meV more in the first or 8 meV in the second, and that gain is counted. One that runs out of steps may have up to 50 meV left. The size correction (after Kumagai and Oba) uses a static permittivity of 9.2. Of three sites it is on the one that is lowest at a charge of −1, by 0.03 and 0.04 eV in PBEsol. Its other charges were started only there, and on another site its levels may differ.", "As the Fermi level rises through the gap, the defect's charge seems to go from +2 to −1. (+2/−1) isn't settled: at a charge of 0, the study in r²SCAN, with self-interaction taken out, traps its hole, and the hybrid binds it less than that study does, and by under 0.6 eV if at all, on a structure from that study. Whatever that state's energy, the charges +1 and −1 cross 0.19 eV above the valence-band top and 1.52 eV below the conduction-band bottom, so the acceptor level is at least that deep. The charge of +2 may not be stable at all, since the state at a charge of 0 may lie lower.", "Counting from the valence-band top, the study from r²SCAN+rVV10's energies, in the same gap, has (0/−1) at 0.30 eV. That study's energy at a charge of 0 isn't plain r²SCAN's, whose self-interaction tends to spread a carrier. The trapped hole's energy is taken from its orbital, as calculated in the same structure without that carrier.", "At a charge of −1, it has 4 Cd at 2.17 Å, where S had 4 Cd at 2.54 Å. At a charge of +2, with one unpaired electron and 78% of the atoms' spin on one N, it has 1 S at 1.67 Å and 2 Cd at 2.28 Å, where S had 4 Cd at 2.54 Å (of which 2 Cd are now 3.08 to 4.51 Å away), and lies 1.3 Å off the site, and one S atom has moved 1.5 Å towards the defect's site.", "With self-interaction taken out, the study in r²SCAN traps a hole 0.30 eV from the valence-band top, at a charge of 0. Methods can differ by half an eV or more on such a carrier, even on one structure.", "These further numbers aren't settled. A state at a charge of 0 isn't counted, since a carrier is bound less than in r²SCAN with its self-interaction taken out. If it is counted, then by HSE06's own states, at +3, +2, +1, 0 and −1, the metastable (0/−1) lies 0.23 eV above the valence-band top, and (+2/−1) lies 0.28 eV above the valence-band top.", "No starting structure put a second hole into the first one's distortion, so a state with two may lie lower than any here, which would deepen its level or add one.", "The remaining notes are on the crystal's structure and ground state.", "Another structure of this formula, one from Alexandria in space group Pmn2_1, lies 5 meV per atom below the crystal."]}, "run_times": {"this_property": ["Our DFT code, r²SCAN single point, 2 runs (8 atoms): 6 s (64 k-points) and 13 s (196 k-points) on 4 vCPUs (AMD EPYC).", "Our DFT code, r²SCAN single point with band energies, 3 runs (8 atoms): from 8 s (64 k-points, bands at 7 k-points) to 15 s (64 k-points, bands at 41 k-points) on 4 vCPUs (AMD EPYC), summing to 33 s.", "Our DFT code, HSE06 single point (8 atoms, 100 k-points): 40 s on 16 vCPUs (AMD EPYC).", "Our DFT code, r²SCAN DFPT Γ-point phonons, permittivity and Born charges with their ground state (8 atoms, 128 k-points, 432-point k-mesh for the density and further k-points of its own for the field's response): 83 s on 16 vCPUs (AMD EPYC).", "pydefect, finite-size charge corrections, 27 runs: 2 to 3 s each on 4 vCPUs, summing to 55 s.", "Its runs, timed or not, include those on the perfect crystal, and the semilocal search for the defect's structures."]}}